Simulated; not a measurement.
{"formula": "SrSb5", "space_group": "C2/m", "property": "optical response and colour of a metal", "method": {"name": "r²SCAN+rVV10", "program": "dft", "known_error": "In our tests on 21 metals, its reflectance near 633 nm missed the measured one by 4 percentage points in the median, but by 19 to 28 in copper, TiN and AuAl₂, and in an earlier test by 38 in VN."}, "notes": ["The spectrum is that of independent particles, without local fields or spin–orbit coupling. The free electrons' damping isn't calculated, but taken as 0.1 eV. The transitions between bands are smeared by 0.1 eV, and their lifetimes, which would smooth peaks and dips, are left out.", "A reflectance is a flat surface's at normal incidence, and the colour is that of its mirror reflection in daylight. They and ε are means over polarisations. The film is free-standing and has that mean ε, and the sunlight is AM1.5G. The sphere is far smaller than the wavelength, and a value for a range is a mean over photon energy. The dip is the lowest clear local minimum from 390 to 750 nm, and its place is only rough.", "The lowest plasmon is taken as the first energy at which ε₁ rises through zero with an ε₂ under 2, or under 5 if that zero is sharp. The strongest peak of energy loss can lie far higher. Over 8 eV ε₁ often grazes zero, so the plasmon can be many eV wide, and another zero could have counted. Its energy hasn't been tested against measurement."], "structure": {"cell": {"a": 13.54, "b": 4.43, "c": 6.599, "beta": 113.61}, "sites": [["Sr", "2a", 0, 0, 0], ["Sb", "2c", 0, 0, 0.5], ["Sb", "4i", 0.3271, 0, 0.1061], ["Sb", "4i", 0.337, 0, 0.5477]], "relaxed_in": "r²SCAN+rVV10", "starting_structure": "a calculated one from the Alexandria database"}, "values": {"unscreened_plasma_energy_of_free_electrons_eV": 5.22, "least_unscreened_plasma_energy_over_polarisations_eV": 3.31, "polarisation_of_plasmon_and_onset": "in the direction in which the crystal conducts best", "lowest_plasmon_eV": 14.42, "interband_onset_eV": null, "reflectance_percent": {"450 nm": 72, "550 nm": 70, "633 nm": 68, "650 nm": 68}, "permittivity_at_633_nm": {"ε1": -8.7, "ε2": 24}, "dip_in_reflectance": {"wavelength_nm": 690, "reflectance_percent": 68}, "interband_ε2": {"0.5 eV": 79, "0.75 eV": 74, "1 eV": 51, "1.25 eV": 40, "1.5 eV": 28, "2 eV": 24, "3 eV": 9.3, "5 eV": 6.3}, "plasmonic_quality_−ε1/ε2_at_633_nm": 0.37, "colour_CIELAB": {"L*": 87, "a*": -1, "b*": -1, "C*": 2}, "sunlight_absorbed_by_an_opaque_piece_percent": 29, "daylight_through_a_10_nm_film_percent": 17, "width_of_hyperbolic_range_eV": 0.0, "absorption_of_a_small_sphere_in_water_um2_per_um3": {"400 to 700 nm": 12, "700 to 1350 nm": 3.3}, "mean_interband_ε2_from_800_to_2500_nm": 54}, "ground_state": {"method": "r²SCAN+rVV10", "program": "dft", "energy_above_hull_meV_per_atom": 101, "magnetic_order": "none"}, "notes_on_the_results": {"notes": ["The free electrons' plasma energy is 5.22 eV (6.1 along a, 5.8 along b and 3.3 perpendicular to the ab plane). The plasmon is given for light polarised in the direction in which the crystal conducts best. With the transitions between bands, the lowest plasmon lies at 14.42 eV, where that polarisation's ε₁ rises through zero and ε₂, with the free electrons' part, is 0.31.", "For light polarised in the direction in which the crystal conducts best, the ε₂ of the transitions between bands is already over 1 at 0.3 eV, the lowest energy that is looked at, so no onset is given. A clear window, in which it stays under 1 just above the plasmon, is looked for only where the plasmon lies under 5 eV.", "At 633 nm, by axis, ε is −24 + 24i along b, −17 + 18i at 13° from a and 14 + 30i at 11° from c. Depending on the polarisation, the reflectance runs from 56 to 77%, a contrast of 22 points by the unrounded values.", "The absorption of a small sphere of it in water has no strong, clear peak between 0.5 and 5 eV, but rises to 90 μm² per μm³ by 5 eV. The sphere's plasmon needs ε₁ near −3.5 and a small ε₂.", "From 0.48 eV to 2.25 eV, ε₁ is negative for one polarisation and positive for another. But to count as hyperbolic it has to be larger in size than ε₂ in both, and no such range is 0.05 eV wide. Within that stretch it comes nearest at 1.88 eV, where ε is −25 + 26i along b and 14 + 25i at 12° from c."]}, "run_times": {"this_property": ["r²SCAN+rVV10 single point with independent-particle optics (6 atoms, 360 k-points, 180-point k-mesh for the optics, 99 bands, k·p interpolation between the k-points): 2.8 min on 4 vCPUs (Intel Xeon)."]}}